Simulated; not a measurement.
{"property": "XPS core-level shifts at a defect", "host": "crystalline InGaZnO₄, with Ga and Zn ordered in rows", "formula": "InGaZnO4", "space_group": "P2/m", "defect": "Mg on a site of Zn next to a vacancy of Ga", "symbol": "Mg_Zn–v_Ga(-3)", "charge": -3, "series": ["Core-level shifts of Mg in crystalline InGaZnO₄, with Ga and Zn ordered in rows", "Core-level shifts of the host's atoms around a guest on a site of Zn next to a vacancy of Ga in crystalline InGaZnO₄, with Ga and Zn ordered in rows"], "method": "Every value is calculated by DFT, and not measured, in the plane-wave PAW program VASP 6.6.1. The cell has 168 sites, on a lattice from r²SCAN in our DFT code, with one mean-value k-point, a cutoff of 410 eV, a finer grid for the density than usual and the PAW files Ga_d_GW, In_d, Mg_GW, O and Zn. The start is the lowest state of this charge in an earlier search of many sites, shapes and spins, in r²SCAN and HSE06. Its relaxation is in the meta-GGA r²SCAN, as a closed shell. That state's bonds, charges and core levels are used to choose at most three atoms, within 5.5 Å of the defect. On that structure, r²SCAN, the screened hybrid HSE06 and the GGA PBEsol give each one's binding energy as the difference of two total energies (ΔSCF), without and with a whole core hole. Its electron leaves the cell, the valence electrons relax, and the atoms and the other core electrons are held. The hole has no spin, and there is no spin–orbit coupling. Such an energy holds a constant of the PAW file, so only its shift is given, from a reference in the same supercell. Our own code aligns each cell with the perfect one by its far atoms' core levels, and takes out the potential of a charged defect's images, as Kumagai and Oba's point charges (Phys. Rev. B 89, 195205) in the crystal's calculated static permittivity. Bader charges are from critic2, with the smooth valence density summed in the whole density's basins, so they can differ from all-electron ones. The warm-ups start from neutral atoms' density, which in a charged cell draws a harmless warning from VASP's mixer (BRMIX).", "definitions": "A positive shift is to a higher binding energy. It's that between two peaks of one sample, with one Fermi level, in the limit of few defects. A defect that moves the Fermi level also moves all the peaks together, which isn't counted. A charged defect's own potential is counted, with no screening by free carriers or by a nearby defect of the other sign. The initial-state part is from the Kohn–Sham core level in the ground state, and the screening part is the rest, which is negative where the electrons screen the hole better than at the reference. The final state is the one that an SCF with a closed shell reached, and there are no satellites, widths or intensities. Few atoms lie beside a dilute defect, so a shift doesn't show that its peak could be seen. A small v is a vacancy.", "lab_check": "This method missed its lab check, whose mark was a mean miss of 25%. On 36 shifts of a host's atom with one or two known bonds changed, r²SCAN's mean miss was 0.63 eV, or 56% of the measured shifts' mean size (59% in HSE06 and 52% in PBEsol). Of the 34 that were measured at 0.3 eV or more, it gave 33 the right sign and 1 almost no shift, but it gave the smaller shift of Si–H in silicon the wrong sign. All are lines of O, C, Si, Ge or As, so no metal's line was checked, and none was measured at a lone defect in a bulk crystal. They are of the same bond at a surface, at an interface or in a film, where its strain, screening and charge differ. Our shift was too large in 13 of the 14 where our defect was charged (mostly O–H), and too small in 15 of the 22 where it was neutral. On 6 shifts between two forms of a guest, mostly in heavily doped or implanted samples, r²SCAN's mean miss was 2.55 eV (89%), with every sign right. Most of that miss is from two shifts in SiO₂ between forms of opposite charge, which it made about 2.5 times too large.", "known_error": "In our tests in r²SCAN, a cell about twice as large moved 35 shifts at 16 charged defects by a mean 0.02 eV (1.5% of their mean size) and at most 0.08, and 12 shifts at 6 neutral ones by a mean 0.04 eV (6%) and at most 0.15, at a deep defect in silicon. A cutoff of 600 eV with harder PAW files for the light elements moved 20 shifts by a mean 0.01 eV (0.7%). Like atoms' core levels in the perfect cells differ by up to 0.04 eV, and mostly by under 0.01, so a shift of under 0.1 eV means little. Searching 61 defects again, with three times the random moves, found a lower state at 7 of their 183 stable charges (4%).", "notes": ["In our test on one pair of gas molecules, the frozen core of this PAW file for Mg made the Mg 2p shift 13% larger than all-electron ΔSCF's in PySCF."], "lines": [{"line": "Mg 2p", "atom": "Mg1", "which": "the defect's own Mg", "neighbours_in_r²SCAN": "5 O at 1.96 to 2.06 Å", "Bader_charge_in_r²SCAN_e": 1.67, "against": "the line of Mg_Zn(0) in the same crystal", "shift_eV": {"r²SCAN": -1.38, "HSE06": -1.43, "PBEsol": -1.32}, "agreement_between_methods": "The three methods agree on the sign. They span 0.11 eV, or 8% of their mean size.", "parts_in_r²SCAN_eV": {"initial_state": -1.38, "screening": 0.0}, "alignment_and_images_included_in_r²SCAN_eV": -0.93, "reference_sites_in_r²SCAN": [{"neighbours": "5 O at 1.97 to 2.21 Å", "Bader_charge_e": 1.67}]}, {"line": "O 1s", "atom": "O2", "which": "the O whose bonds the defect changes most, or one of several such, which is on or near a site of its own, 2.0 Å from the nearest part of the defect", "neighbours_in_r²SCAN": "1 Ga at 1.86 Å, 1 Mg at 1.96 Å, 1 Zn at 1.96 Å and 1 In at 2.42 Å", "Bader_charge_in_r²SCAN_e": -1.37, "against": "the line of O on the same kind of site in the perfect crystal", "shift_eV": {"r²SCAN": -1.68, "HSE06": -1.73, "PBEsol": -1.63}, "shift_from_the_mean_line_of_all_its_sites_eV": {"r²SCAN": -1.61, "HSE06": -1.67, "PBEsol": -1.53}, "agreement_between_methods": "The three methods agree on the sign. They span 0.10 eV, or 6% of their mean size.", "parts_in_r²SCAN_eV": {"initial_state": -1.82, "screening": 0.14}, "alignment_and_images_included_in_r²SCAN_eV": -0.92, "reference_sites_in_r²SCAN": [{"is_this_atom's": true, "share": 0.25, "neighbours": "2 Ga at 1.88 to 2.15 Å and 2 Zn at 1.97 to 1.98 Å", "Bader_charge_e": -1.3, "shift_from_the_mean_eV": 0.07}, {"share": 0.25, "neighbours": "2 Ga at 1.89 to 1.90 Å and 2 Zn at 1.99 to 2.34 Å", "Bader_charge_e": -1.3, "shift_from_the_mean_eV": 0.27}, {"share": 0.25, "neighbours": "1 Zn at 1.98 Å and 3 In at 2.15 to 2.17 Å", "Bader_charge_e": -1.28, "shift_from_the_mean_eV": -0.24}, {"share": 0.25, "neighbours": "1 Ga at 1.94 Å and 3 In at 2.21 to 2.23 Å", "Bader_charge_e": -1.3, "shift_from_the_mean_eV": -0.1}]}, {"line": "O 1s", "atom": "O3", "which": "of the O at and around the defect, the one with the largest initial-state shift, which is on or near a site of its own, 2.0 Å from the nearest part of the defect", "neighbours_in_r²SCAN": "1 Ga at 1.79 Å, 1 Zn at 1.88 Å and 1 Mg at 1.99 Å", "Bader_charge_in_r²SCAN_e": -1.33, "against": "the line of O on the same kind of site in the perfect crystal", "shift_eV": {"r²SCAN": -2.14, "HSE06": -2.21, "PBEsol": -2.07}, "shift_from_the_mean_line_of_all_its_sites_eV": {"r²SCAN": -1.88, "HSE06": -1.94, "PBEsol": -1.8}, "agreement_between_methods": "The three methods agree on the sign. They span 0.14 eV, or 7% of their mean size.", "parts_in_r²SCAN_eV": {"initial_state": -2.37, "screening": 0.23}, "alignment_and_images_included_in_r²SCAN_eV": -0.92, "reference_sites_in_r²SCAN": [{"share": 0.25, "neighbours": "2 Ga at 1.88 to 2.15 Å and 2 Zn at 1.97 to 1.98 Å", "Bader_charge_e": -1.3, "shift_from_the_mean_eV": 0.07}, {"is_this_atom's": true, "share": 0.25, "neighbours": "2 Ga at 1.89 to 1.90 Å and 2 Zn at 1.99 to 2.34 Å", "Bader_charge_e": -1.3, "shift_from_the_mean_eV": 0.27}, {"share": 0.25, "neighbours": "1 Zn at 1.98 Å and 3 In at 2.15 to 2.17 Å", "Bader_charge_e": -1.28, "shift_from_the_mean_eV": -0.24}, {"share": 0.25, "neighbours": "1 Ga at 1.94 Å and 3 In at 2.21 to 2.23 Å", "Bader_charge_e": -1.3, "shift_from_the_mean_eV": -0.1}]}], "structure_in_r²SCAN": {"shape": "One Mg lies on a 5-fold site of Zn, with 5 O at 1.96 to 2.06 Å. A 5-fold site of Ga is empty, 3.07 Å from the Mg. Of the host's other atoms, these have drawn together: In–O from 3.38 to 2.42 Å.", "largest_force_eV_per_Å": 0.02, "nearest_and_most_shifted_atoms": {"columns": "atom, x, y and z (Å from the defect's middle), Bader charge (e), and initial-state shift (eV; Ga 2p, Mg 2p, O 1s and Zn 2p) from its own site in the perfect crystal, or for one of the defect's own atoms from its reference", "rows": ["Mg1 -0.007 -0.966 -1.194 +1.67 -1.38", "O2 0.076 0.973 -1.494 -1.37 -1.82", "O3 0.045 -1.201 0.779 -1.33 -2.37", "O4 1.743 -1.909 -1.143 -1.38 -1.58", "O5 -1.785 -1.950 -1.165 -1.37 -1.30", "O6 -0.063 -1.091 -3.247 -1.32 -1.24", "O7 -0.015 0.954 3.295 -1.23 -1.90", "O8 1.792 1.984 0.722 -1.26 -2.10", "O9 -1.836 2.061 0.831 -1.27 -2.12", "Zn10 -1.621 1.893 -1.148 +1.34 -1.31", "Ga11 1.648 1.907 -1.153 +1.92 -1.45", "Ga12 1.635 -1.900 1.220 +1.90 -1.21", "Zn13 -1.647 -1.863 1.272 +1.32 -1.16", "Zn14 1.629 3.777 1.276 +1.31 -1.09", "Zn15 3.256 0.934 1.272 +1.31 -1.10", "Zn16 -3.290 0.937 1.268 +1.32 -1.14"]}, "references": {"Mg_Zn(0)": "One Mg lies on a 5-fold site of Zn, with 5 O at 1.97 to 2.21 Å."}, "primitive_cell_Å": ["6.6346 0.0248 0.0275", "-1.6479 2.8543 0.0000", "1.6985 0.9806 8.6074"], "supercell_matrix": [[-2, -3, 1], [0, 3, -1], [-1, -3, -1]], "nearest_image_Å": 13.2}, "run_times": ["r²SCAN relaxation in VASP, with core levels and a triplet's single point, 2 runs (167 to 168 atoms): 2,142 to 2,530 s each on 16 vCPUs (AMD EPYC, Intel Xeon).", "r²SCAN relaxation of the perfect cell in VASP, with core levels (168 atoms): 1,183 s on 16 vCPUs (AMD EPYC).", "r²SCAN single point in VASP, and its Bader charges in critic2, 3 runs (167 to 168 atoms): 760 to 1,995 s each on 16 vCPUs (AMD EPYC, Intel Xeon).", "r²SCAN single points without a core hole and with each, in VASP, from a semilocal warm-up, 3 runs (167 to 168 atoms): 2,516 to 7,394 s each on 16 vCPUs (AMD EPYC).", "HSE06 single point without a core hole, in VASP, from a semilocal warm-up, 3 runs (167 to 168 atoms): 2,584 to 3,777 s each on 16 vCPUs (AMD EPYC, Intel Xeon).", "HSE06 single point with a core hole, in VASP, from a semilocal warm-up, 8 runs (167 to 168 atoms): 2,634 to 4,461 s each on 16 vCPUs (AMD EPYC, Intel Xeon).", "PBEsol single points without a core hole and with each, in VASP, from a semilocal warm-up, 3 runs (167 to 168 atoms): 452 to 3,202 s each on 16 vCPUs (AMD EPYC).", "PBEsol single point without a core hole, in VASP, from a semilocal warm-up (168 atoms): 293 s on 16 vCPUs (AMD EPYC)."]}